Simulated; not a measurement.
{"reaction": "Zr(NMe2)4(C2H4) → Zr(NMe2)4 + C2H4", "what": "Loss of C2H4 from tetrakis(dimethylamido)(ethylene)zirconium as a neutral molecule, in the gas", "ligands": {"NMe2": "dimethylamido", "C2H4": "ethylene"}, "about": "Each species is calculated as one uncharged molecule in vacuum, in its lowest form found, whatever its form in a real solid, liquid or vapour. Molecules are chosen to fill series, and some have never been made.", "series": ["Loss of C2H4 from M(NMe2)4(C2H4) as a neutral molecule, in the gas", "Loss of L from Zr(NMe2)4L as a neutral molecule, in the gas", "Loss of C2H4 from Zr(C2H4)Z4 as a neutral molecule, in the gas"], "method": {"program": "The DFT code, in Gaussian basis sets, with all electrons and scalar relativity (X2C).", "structures": "Shapes, conformers and spins were searched with the learned potential OrbMol-v2. The lowest few of each spin were then relaxed in PBE0-D3(BJ), which also gave the harmonic vibrations. That used x2c-TZVPPall on C and H, and the energies' basis on other atoms.", "energies": "Single points on those structures, each with a search for lower electronic states, in x2c-TZVPPall (quadruple zeta from K on) with added diffuse functions, and with no counterpoise correction. Open shells are unrestricted, and so is a singlet where that lowers it. Each species has the spin that is lowest in ωB97M-V, which is the main method. ωB97M(2) is a double hybrid.", "CCSD(T)": "On restricted Hartree–Fock orbitals, in x2c-TZVPPall, plus MP2's change on going to x2c-QZVPPall with added diffuse functions. Hf to Hg instead have cc-pwCVTZ-PP and cc-pwCVQZ-PP, with core potentials. The valence is correlated, with any shells just under it, and the rest is frozen. It isn't extrapolated to a complete basis.", "thermal_terms": "An ideal gas at 1 bar, of rigid rotors with PBE0-D3(BJ)'s unscaled harmonic vibrations. The entropy of modes under about 100 cm⁻¹ is damped by Grimme's formula. Only one conformer counts, so entropies and free energies of floppy molecules are rough. All the methods share these terms, and the spin–orbit shift.", "charges_and_bond_orders": "Intrinsic charges and spin populations come from the DFT code's own form of intrinsic atomic orbitals, and bond orders are Wiberg–Mayer indices in similar orbitals.", "spin_orbit_coupling": "Its shift is that of self-consistent two-component PBE0, in a triple-zeta basis with spin–orbit core potentials on heavy atoms. A light degenerate radical has its first-order lowering instead, and a free F, Cl or Br atom has its hydride's shift plus that lowering (an atom's from the DFT code's built-in PBE atom)."}, "check_against_measurements": "This reaction counts as unchecked, as the check had too few cases like it. On 25 measured binding enthalpies of neutral ligands (mostly CO on transition metals, and amines and ethers on group 13), ωB97M-V is off by a mean of 13 kJ/mol (12%), and misses the marks that were set beforehand.", "check_of_the_search": "Of 139 random reactions that were searched again, with 2.5 times the effort and other random starts, 0 of 263 species and 2 of 32 saddles came out over 4 kJ/mol lower. The largest fall in a barrier was 41 kJ/mol (13%). The reaction enthalpies moved by a mean of 0.1 kJ/mol (0.04%). That leaves out 1 whose repeat hadn't ended.", "products_less_reactants": {"enthalpy_at_298_K_kJ_per_mol": {"ωB97M-V": 12.9, "PBE0-D3(BJ)": 13.5, "r²SCAN-D4": 11.5, "ωB97M(2)": 11.4, "CCSD(T)": 13.0}, "agreement": "The 5 values agree on its sign. They span 2 kJ/mol, or 17% of ωB97M-V's.", "its_parts_kJ_per_mol": {"ωB97M-V electronic energy": 18.4, "spin–orbit shift": 0.0, "PBE0-D3(BJ) zero-point energy": -3.9, "heating to 298 K": -1.7}, "PBE0-D3(BJ)_entropy_at_298_K_J_per_mol_K": 124, "ωB97M-V_Gibbs_energy_at_1_bar_kJ_per_mol": {"298 K": -24, "500 K": -52, "700 K": -80}, "D3(BJ)_dispersion's_part_of_PBE0's_value_kJ_per_mol": 16.9}, "the_broken_bond_in_PBE0-D3(BJ)": {"ligand": "C2H4", "binds": "not bonded to the centre", "distances_Å": {"Zr–C": [4.253, 4.417]}, "sum_of_those_bonds'_orders": 0.0, "ligand's_intrinsic_charge_e": -0.01, "ligand's_Bader_charge_e": 0.0, "electronic_energy_to_part_the_unrelaxed_fragments_kJ_per_mol": 20, "their_relaxation_afterwards_kJ_per_mol": {"the rest": -1, "the ligand": 0}}, "ceilings_on_the_rate": {"method": "A rough ceiling, as no path was searched: the equilibrium constant, times the rate at which the two products would rejoin if every collision of hard spheres 5 Å across did so, and at most kT/h. A barrier to rejoining, a change of spin or the need to line up makes the real rate lower, perhaps by powers of ten. It's the forward rate alone, in the high-pressure limit, so a small molecule at a reactor's pressure can be far slower, and a surface far faster. The rates aren't checked against measurements, and an error of 10 kJ/mol changes one 8-fold at 300 °C. The methods share their entropies, whose error can be tenfold too, and isn't in the spread.", "200 °C": "In every method it's at the cap that kT/h sets, 10^13.0 per s, so the energies don't limit it.", "300 °C": "In every method it's at the cap that kT/h sets, 10^13.1 per s, so the energies don't limit it.", "400 °C": "In every method it's at the cap that kT/h sets, 10^13.1 per s, so the energies don't limit it."}, "species": [{"species": "Zr(NMe2)4(C2H4)", "name": "tetrakis(dimethylamido)(ethylene)zirconium", "formula": "C10H28N4Zr", "spin": "singlet", "starts_relaxed": {"by the learned potential": 56, "by DFT, until clearly higher": 4}, "in_PBE0-D3(BJ)": {"bonds_to_the_centre": [{"ligand": "NMe2", "count": 2, "distances_Å": {"Zr–N": 2.064}, "bond_order": 0.9, "relaxed_force_constant_N_per_m": 255, "ligand's_intrinsic_charge_e": -0.37}, {"ligand": "NMe2", "count": 2, "distances_Å": {"Zr–N": 2.042}, "bond_order": 0.96, "relaxed_force_constant_N_per_m": 275, "ligand's_intrinsic_charge_e": -0.33}, {"ligand": "C2H4", "count": 1, "binds": "not bonded to the centre", "distances_Å": {"Zr–C": [4.253, 4.417]}, "sum_of_those_bonds'_orders": 0.0, "ligand's_intrinsic_charge_e": -0.01}], "angles_degrees": {"N–Zr–N": [106, 108, 111, 112]}, "centre's_charge_e": {"intrinsic": 1.38, "Bader": 2.39}, "dipole_moment_D": 0.21, "highest_filled_level_eV": -5.71, "orbital_gap_eV": 5.43, "zero_point_energy_kJ_per_mol": 989.1, "entropy_at_298_K_J_per_mol_K": 719, "strongest_harmonic_infrared_bands_[cm⁻¹,km/mol]": [[540, 207], [982, 421], [2958, 521], [2964, 448], [2993, 394]], "atoms_Å": "Zr 0.000 0.000 0.000; C -1.508 0.920 2.468; N -0.396 0.121 2.022; C 0.360 -0.419 3.120; H -1.187 1.742 3.126; H -2.029 1.377 1.619; H -2.249 0.328 3.027; H 1.198 -1.019 2.758; H -0.254 -1.067 3.765; H 0.771 0.374 3.762; C 3.029 -0.326 -0.971; N 1.835 -0.826 -0.348; C 1.959 -2.192 0.096; H 3.890 -0.355 -0.287; H 2.888 0.708 -1.290; H 3.305 -0.915 -1.859; H 1.030 -2.544 0.562; H 2.756 -2.314 0.844; H 2.178 -2.880 -0.734; C -2.855 -1.022 -0.666; N -1.461 -1.019 -1.028; C -1.214 -1.773 -2.231; H -3.024 -0.445 0.248; H -3.231 -2.038 -0.480; H -3.481 -0.581 -1.456; H -1.538 -2.821 -2.137; H -0.148 -1.778 -2.474; H -1.751 -1.352 -3.094; C -0.702 2.446 -1.897; N -0.009 1.900 -0.761; C 0.732 2.901 -0.035; H -1.262 1.666 -2.414; H -0.006 2.898 -2.620; H -1.413 3.233 -1.604; H 0.084 3.711 0.333; H 1.229 2.464 0.839; H 1.514 3.364 -0.656; C -1.618 -3.318 2.113; C -1.430 -4.051 1.027; H -1.766 -3.772 3.086; H -1.621 -2.234 2.065; H -1.282 -3.587 0.059; H -1.416 -5.135 1.063"}}, {"species": "Zr(NMe2)4", "name": "tetrakis(dimethylamido)zirconium (TDMAZ)", "formula": "C8H24N4Zr", "spin": "singlet", "starts_relaxed": {"by the learned potential": 32, "by DFT, until clearly higher": 2}, "in_PBE0-D3(BJ)": {"bonds_to_the_centre": [{"ligand": "NMe2", "count": 4, "distances_Å": {"Zr–N": 2.047}, "bond_order": 0.94, "relaxed_force_constant_N_per_m": 269, "ligand's_intrinsic_charge_e": -0.34}], "angles_degrees": {"N–Zr–N": [108, 109, 110, 111]}, "centre's_charge_e": {"intrinsic": 1.39, "Bader": 2.39}, "dipole_moment_D": 0.2, "highest_filled_level_eV": -5.68, "orbital_gap_eV": 5.37, "zero_point_energy_kJ_per_mol": 851.0, "entropy_at_298_K_J_per_mol_K": 625, "strongest_harmonic_infrared_bands_[cm⁻¹,km/mol]": [[541, 218], [984, 569], [1287, 212], [2960, 1021], [2992, 412]], "atoms_Å": "Zr 0.000 0.000 0.000; C -2.975 0.766 -0.880; N -1.595 0.504 -1.180; C -1.305 0.581 -2.590; H -3.282 1.771 -1.206; H -3.647 0.049 -1.376; H -3.153 0.695 0.195; H -1.902 -0.133 -3.176; H -0.250 0.349 -2.787; H -1.496 1.584 -3.000; C 2.268 -2.052 -0.642; N 0.865 -1.734 -0.676; C 0.091 -2.760 -1.329; H 2.686 -2.181 -1.652; H 2.837 -1.256 -0.154; H 2.462 -2.985 -0.092; H -0.968 -2.485 -1.364; H 0.164 -3.724 -0.803; H 0.422 -2.931 -2.364; C 2.409 1.508 1.038; N 1.392 1.513 0.017; C 1.496 2.656 -0.850; H 2.286 0.649 1.708; H 2.371 2.412 1.664; H 3.422 1.449 0.613; H 0.708 2.642 -1.607; H 1.401 3.602 -0.295; H 2.463 2.687 -1.374; C -1.067 0.834 2.648; N -0.641 -0.333 1.916; C -0.687 -1.531 2.709; H -0.995 1.735 2.028; H -2.113 0.753 2.982; H -0.451 1.009 3.543; H -0.350 -2.388 2.124; H -0.043 -1.458 3.599; H -1.704 -1.745 3.067"}}, {"species": "C2H4", "name": "ethylene", "formula": "C2H4", "smiles": "C=C", "spin": "singlet"}], "notes_on_the_results": {"remarks": ["In the lowest form found, C2H4 is only loosely held, over 1.3 times the sum of the covalent radii from the centre."]}, "run_times": ["search over shapes, conformers and spins, with the learned potential OrbMol-v2, 3 runs (6 to 43 atoms): 14 to 741 s each on 4 vCPUs (AMD EPYC).", "PBE0-D3(BJ) relaxations and vibrations, in the DFT code, 2 runs (37 to 43 atoms): 526 to 1,191 s each on 16 vCPUs (AMD EPYC).", "single points in four functionals, with PBE0's charges and bond orders, in the DFT code, 2 runs (37 to 43 atoms): 180 to 338 s each on 16 vCPUs (AMD EPYC).", "PBE0-D3(BJ) relaxations and vibrations, in the DFT code (6 atoms): 10 s on 4 vCPUs (AMD EPYC).", "single points in four functionals, with PBE0's charges and bond orders, in the DFT code (6 atoms): 17 s on 4 vCPUs (AMD EPYC).", "PBE0 single points without and with spin–orbit coupling, in the DFT code, 2 runs (37 to 43 atoms): 14 to 29 s each on 16 vCPUs (AMD EPYC).", "CCSD(T) in a triple-zeta basis, and MP2 in a quadruple-zeta one, in the DFT code, 2 runs (37 to 43 atoms): 71 to 179 s each on one H200.", "PBE0 single points without and with spin–orbit coupling, in the DFT code (6 atoms): 3 s on 4 vCPUs (AMD EPYC).", "CCSD(T) in a triple-zeta basis, and MP2 in a quadruple-zeta one, in the DFT code (6 atoms): 5 s on 4 vCPUs (AMD EPYC).", "PBE0-D3(BJ) single points of the two unrelaxed fragments, in the DFT code (37 atoms): 31 s on 16 vCPUs (AMD EPYC)."]}